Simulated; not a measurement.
{"formula": "SrMgCu", "space_group": "Immm", "property": "optical response and colour of a metal", "method": {"name": "r²SCAN", "program": "dft", "known_error": "In our tests on 21 metals, its reflectance near 633 nm missed the measured one by 4 percentage points in the median, but by 19 to 28 in copper, TiN and AuAl₂, and in an earlier test by 38 in VN."}, "notes": ["The spectrum is that of independent particles, without local fields or spin–orbit coupling. The free electrons' damping isn't calculated, but taken as 0.1 eV. The transitions between bands are smeared by 0.1 eV, and their lifetimes, which would smooth peaks and dips, are left out.", "A reflectance is a flat surface's at normal incidence, and the colour is that of its mirror reflection in daylight. They and ε are means over polarisations. The film is free-standing and has that mean ε, and the sunlight is AM1.5G. The sphere is far smaller than the wavelength, and a value for a range is a mean over photon energy.", "r²SCAN puts the filled d bands of Cu too high, so any transitions from them begin too low, in a true metal by some tenths of an eV.", "The lowest plasmon is taken as the first energy at which ε₁ rises through zero with an ε₂ under 2, or under 5 if that zero is sharp. The strongest peak of energy loss can lie far higher. Over 8 eV ε₁ often grazes zero, so the plasmon can be many eV wide, and another zero could have counted. Its energy hasn't been tested against measurement."], "structure": {"cell": {"a": 4.322, "b": 6.325, "c": 11.733}, "sites": [["Sr", "4i", 0, 0, 0.3009], ["Mg", "4g", 0, 0.2278, 0], ["Cu", "4j", 0.5, 0, 0.0992]], "relaxed_in": "r²SCAN", "starting_structure": "a calculated one from the Alexandria database"}, "values": {"unscreened_plasma_energy_of_free_electrons_eV": 4.0, "least_unscreened_plasma_energy_over_polarisations_eV": 3.19, "polarisation_of_plasmon_and_onset": "along a", "lowest_plasmon_eV": 9.46, "interband_onset_eV": null, "reflectance_percent": {"450 nm": 62, "550 nm": 67, "633 nm": 69, "650 nm": 70}, "permittivity_at_633_nm": {"ε1": -9.2, "ε2": 11}, "interband_ε2": {"0.5 eV": 72, "0.75 eV": 52, "1 eV": 36, "1.25 eV": 25, "1.5 eV": 15, "2 eV": 11, "3 eV": 4.7, "5 eV": 2.5}, "plasmonic_quality_−ε1/ε2_at_633_nm": 0.83, "colour_CIELAB": {"L*": 86, "a*": -1, "b*": 4, "C*": 4}, "sunlight_absorbed_by_an_opaque_piece_percent": 29, "daylight_through_a_10_nm_film_percent": 37, "width_of_hyperbolic_range_eV": 0.0, "absorption_of_a_small_sphere_in_water_um2_per_um3": {"400 to 700 nm": 33, "700 to 1350 nm": 4.6}, "mean_interband_ε2_from_800_to_2500_nm": 38}, "ground_state": {"method": "r²SCAN", "program": "dft", "energy_above_hull_meV_per_atom": 65, "magnetic_order": "none"}, "notes_on_the_results": {"notes": ["The free electrons' plasma energy is 4.00 eV (5.0 along a, 3.2 along b and 3.6 along c). The plasmon is given for light polarised along a, where the crystal conducts best. With the transitions between bands, the lowest plasmon lies at 9.46 eV, where that polarisation's ε₁ rises through zero and ε₂, with the free electrons' part, is 0.64.", "For light polarised along a, the ε₂ of the transitions between bands is already over 1 at 0.3 eV, the lowest energy that is looked at, so no onset is given. A clear window, in which it stays under 1 just above the plasmon, is looked for only where the plasmon lies under 5 eV.", "At 633 nm, by axis, ε is −12 + 5.1i along a, −10 + 11i along b and −5.9 + 17i along c. Depending on the polarisation, it reflects 81% along a, 67% along b and 59% along c, a contrast of 22 points.", "Between 0.5 and 5 eV, a small sphere of it in water absorbs with its most prominent peak at 4.52 eV, where its cross-section for each volume is 145 μm² per μm³ and ε is −2.6 + 2.1i for the polarisation that absorbs most. The sphere's plasmon needs ε₁ near −3.5 and a small ε₂.", "From 0.60 eV to 0.88 eV, ε₁ is negative for one polarisation and positive for another. But to count as hyperbolic it has to be larger in size than ε₂ in both, and no such range is 0.05 eV wide. Within that stretch it comes nearest at 0.72 eV, where ε is −66 + 66i along a, 7.5 + 53i along b and −32 + 54i along c.", "The remaining notes are on the crystal's structure and ground state.", "Another structure of this formula, one from Alexandria in space group Pnma, lies 5 meV per atom below the crystal."]}, "run_times": {"this_property": ["r²SCAN single point with independent-particle optics (6 atoms, 432 k-points, 95 bands, k·p interpolation between the k-points): 2.3 min on 4 vCPUs (Intel Xeon)."]}}